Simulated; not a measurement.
{"formula": "Al2O3", "space_group": "C2/m", "property": "Seebeck coefficient against doping and temperature", "of": {"carriers": "holes"}, "method": {"name": "Boltzmann equation at a constant relaxation time, on r²SCAN's bands with spin–orbit coupling", "program": "The DFT code and BoltzTraP2 26.3.1", "known_error": "In our only tests with gaps over 1 eV in r²SCAN, on three oxides and TiCoSb, whose gaps reach 2.2 eV, it fell short of all 14 measured coefficients, typically by a third."}, "notes": ["BoltzTraP2 interpolated the bands from 243 k-points that symmetry leaves distinct, and misses further points near the edges by about 1 meV.", "Each mass is that of one parabolic band with as many holes and the same conductivity or Seebeck coefficient.", "While one sign of carrier conducts, the coefficient depends on how the relaxation time changes with energy, and not on its length. The second set of values has scattering in proportion to the density of states, which in doped crystals missed measurements by more, nearly always falling short, and sometimes had the wrong sign.", "Doping only moves the Fermi level in the static crystal's bands, which is crude at 10²¹ per cm³. Phonon drag and polarons are left out, and whether the crystal can be so doped or so heated isn't calculated.", "The remaining notes are on the crystal's structure and ground state.", "A crystal with this formula and space group has been made, but this one began from another, predicted structure, and needn't have the same arrangement of atoms.", "The gap in r²SCAN is typically 20 to 30% too narrow, by our tests."], "caution": "Some of these results are doubtful; see the notes after them.", "structure": {"cell": {"a": 9.738, "b": 3.261, "c": 7.147, "beta": 104.64}, "sites": [["Al", "4i", 0.115, 0, 0.4313], ["Al", "4i", 0.238, 0, 0.8433], ["O", "4i", 0.0734, 0, 0.6664], ["O", "4i", 0.1923, 0, 0.0869], ["O", "4i", 0.3242, 0, 0.6234]], "relaxed_in": "r²SCAN", "starting_structure": "a calculated one from the Alexandria database"}, "values": {"net_doping_per_cm3": [1e+18, 1e+19, 1e+20, 1e+21], "seebeck_coefficient_microvolt_per_K": {"300 K": [659, 460, 264, 88], "600 K": [732, 533, 336, 146], "900 K": [776, 578, 380, 186]}, "seebeck_coefficient_with_scattering_by_density_of_states_microvolt_per_K": {"300 K": [620, 422, 230, 65], "600 K": [694, 496, 299, 108], "900 K": [734, 535, 337, 141]}, "seebeck_coefficient_by_axis_microvolt_per_K": {"best conducting": {"300 K": [652, 454, 259, 82], "600 K": [722, 524, 326, 135], "900 K": [763, 565, 367, 172]}, "second": {"300 K": [673, 475, 278, 97], "600 K": [746, 548, 350, 158], "900 K": [789, 590, 392, 198]}, "third": {"300 K": [660, 462, 268, 114], "600 K": [778, 580, 384, 207], "900 K": [855, 657, 460, 272]}}, "conductivity_over_relaxation_time_1e18_per_ohm_m_s": {"300 K": [0.013, 0.13, 1.3, 12], "600 K": [0.011, 0.11, 1.1, 10], "900 K": [0.009, 0.09, 0.89, 8.1]}, "conductivity_over_relaxation_time_by_axis_1e18_per_ohm_m_s": {"best conducting": {"300 K": [0.027, 0.27, 2.6, 22], "600 K": [0.022, 0.22, 2.1, 19], "900 K": [0.017, 0.17, 1.6, 14]}, "second": {"300 K": [0.011, 0.11, 1.1, 11], "600 K": [0.011, 0.11, 1.1, 10], "900 K": [0.0093, 0.093, 0.92, 8.7]}, "third": {"300 K": [0.0011, 0.011, 0.1, 0.99], "600 K": [0.0011, 0.011, 0.11, 1.1], "900 K": [0.0012, 0.012, 0.12, 1.2]}}, "fermi_level_below_the_valence_band_top_eV": {"300 K": [-0.14, -0.08, -0.01, 0.09], "600 K": [-0.33, -0.21, -0.09, 0.06], "900 K": [-0.54, -0.36, -0.18, 0.02]}, "conductivity_mass_in_electron_masses": {"300 K": [2.2, 2.2, 2.2, 2.4], "600 K": [2.5, 2.5, 2.5, 2.8], "900 K": [3.1, 3.1, 3.2, 3.5]}, "seebeck_mass_in_electron_masses": {"300 K": [3.6, 3.6, 3.6, 3.1], "600 K": [3.2, 3.2, 3.1, 2.9], "900 K": [3.0, 3.0, 3.0, 2.8]}, "highest_power_factor_over_relaxation_time_1e10_W_per_m_K2_s": {"300 K": 12, "600 K": 22, "900 K": 28}, "doping_at_that_power_factor_per_cm3": {"300 K": 4e+20, "600 K": 7e+20, "900 K": 1e+21}, "seebeck_coefficient_at_that_power_factor_microvolt_per_K": {"300 K": 162, "600 K": 173, "900 K": 186}, "gap_of_these_bands_eV": 5.52}, "ground_state": {"method": "r²SCAN", "program": "dft", "energy_above_hull_meV_per_atom": 88, "magnetic_order": "none"}, "notes_on_the_results": {"notes": ["The bands have a gap of 5.52 eV, against a gap of 5.52 eV without spin–orbit coupling.", "Within 0.3 eV of their top, the valence bands have maxima at Γ (one valley) and at a point near k = (0, 0.2, 0.5) (2 valleys, 0.29 eV lower). Here k is in the reciprocal axes of the conventional cell. Valleys with a barrier of under 15 meV between them count as one.", "The values without an axis are for grains of all orientations side by side. In so low a symmetry the axes are the conductivity's principal ones, which are found anew at each doping and temperature. It can conduct under 5% as well along the third as it does at best, so the coefficient there is of little use.", "The highest power factor is sought among the dopings of 10¹⁷ to 10²¹ per cm³ that give the coefficient the carriers' own sign, and leave the Fermi level within 0.5 eV of the gap. At 900 K it is still rising at one of those limits.", "The remaining notes are on the crystal's structure and ground state.", "The crystal lies 88 meV per atom above another structure of this formula, a measured one (COD 2300448) in space group R-3c."]}, "run_times": {"this_property": ["r²SCAN+SOC single point with band energies, 3 runs (10 atoms, 108 k-points): from 7 s (bands at 26 k-points) to 10 s (bands at 137 k-points) on 16 vCPUs, summing to 27 s.", "BoltzTraP2, band interpolation and Boltzmann transport (10 atoms, 7 bands, 243 irreducible k-points): 11 s on 4 vCPUs (AMD EPYC).", "BoltzTraP2, band interpolation and search for valleys (10 atoms, 7 bands, 243 irreducible k-points): 5 s on 4 vCPUs (AMD EPYC).", "Together these used 8.3 vCPU-minutes."]}}